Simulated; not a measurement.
{"formula": "C13H15ClO7", "space_group": "P1", "property": "band gap", "method": {"name": "HSE06, without phonons or spin–orbit coupling, but for the values that name the coupling", "program": "dft", "known_error": ""}, "notes": ["Coordinates of k are in the reciprocal axes of the conventional cell."], "values": {"band_gap_eV": 3.14, "gap_type": "indirect", "valence_top_at": "zone-boundary point k = (0, 0, 0.5)", "conduction_bottom_at": "zone-boundary point k = (0.5, −0.5, 0.5)", "least_direct_gap_eV": 3.33, "least_direct_gap_at": "zone-boundary point k = (0.5, −0.5, 0.5)", "band_gap_with_spin_orbit_eV": 3.14}, "structure": {"cell": {"a": 4.926, "b": 5.506, "c": 12.62, "alpha": 98.57, "beta": 94, "gamma": 106.58}, "sites": [["C", "1a", 0, 0, 0], ["C", "1a", -0.0003, 0.2145, 0.451], ["C", "1a", 0.135, 1.0006, 0.2877], ["C", "1a", 0.5844, 0.7239, 0.5903], ["C", "1a", 0.7021, 0.4561, 0.3232], ["C", "1a", 0.7127, 0.4982, 0.4363], ["C", "1a", 0.84, 0.2351, 0.1598], ["C", "1a", 0.8415, 0.2904, 0.2742], ["C", "1a", 0.8589, 0.3777, 0.5001], ["C", "1a", 0.8821, 0.7113, 0.9592], ["C", "1a", 0.9005, 0.6452, 0.8396], ["C", "1a", 0.9814, 0.0769, 0.1164], ["C", "1a", 0.9917, 0.1693, 0.3381], ["H", "1a", -0.0093, 0.6069, 1.0053], ["H", "1a", 0.1215, 0.7295, 0.8253], ["H", "1a", 0.1121, 0.2504, 0.7667], ["H", "1a", 0.2247, 0.0561, 0.9854], ["H", "1a", 0.2279, -0.0066, 0.4603], ["H", "1a", 0.2172, 0.1596, 0.6595], ["H", "1a", 0.4663, 0.6803, 0.2999], ["H", "1a", 0.4658, 0.8621, 0.6058], ["H", "1a", 0.4853, 0.5527, 0.6241], ["H", "1a", 0.6138, 0.3087, 0.7839], ["H", "1a", 0.7221, 0.3192, 0.108], ["H", "1a", 0.7674, 0.7357, 0.7959], ["H", "1a", 0.8052, 0.8111, 0.6269], ["H", "1a", 0.8642, 0.409, 0.5871], ["H", "1a", 0.8905, 0.1033, 0.9531], ["O", "1a", 0.1296, 0.9619, 0.1792], ["O", "1a", 0.1467, 0.1015, 0.5125], ["O", "1a", 0.2687, 0.885, 0.3378], ["O", "1a", 0.2606, 0.1836, 0.7375], ["O", "1a", 0.5671, 0.5725, 0.2598], ["O", "1a", 0.5722, 0.662, 0.4764], ["O", "1a", 0.8235, 0.3773, 0.8008], ["Cl", "1a", 0.5121, 0.5955, 0.983]], "relaxed_in": "r²SCAN+rVV10", "starting_structure": "a measured one from the Crystallography Open Database"}, "ground_state": {"method": "r²SCAN+rVV10", "program": "dft", "energy_above_hull_meV_per_atom": 212, "band_gap_eV": 2.41, "magnetic_order": "none"}, "notes_on_the_results": {"notes": ["Spin–orbit coupling doesn't change the gap in r²SCAN on this structure, and so is taken not to change HSE06's.", "The remaining notes are on the crystal's structure and ground state.", "Its volume ends 5% smaller than in the measured structure from which it began. The calculation leaves out thermal and zero-point expansion."]}, "run_times": {"this_property": ["HSE06 single point with band energies (36 atoms, 32 k-points, bands at 4 k-points): 38 s on 16 vCPUs (AMD EPYC).", "r²SCAN single point, 2 runs (36 atoms): 8 s (32 k-points) and 24 s (140 k-points) on 16 vCPUs (AMD EPYC).", "r²SCAN single point with band energies, 2 runs (36 atoms, 32 k-points): 16 s (bands at 45 k-points) and 29 s (bands at 136 k-points) on 16 vCPUs (AMD EPYC).", "r²SCAN+SOC single point with band energies (36 atoms, 32 k-points, with a search for the band edges over many further k-points): 1.7 min on 16 vCPUs (AMD EPYC).", "Together these used 58 vCPU-minutes.", "Of these, the runs added for a study of the band edges with spin–orbit coupling (methods run: r²SCAN, r²SCAN+SOC) used 48 vCPU-minutes.", "A calculation may also rest on runs that weren't added for it."]}}